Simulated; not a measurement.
{"formula": "SrAgPaS4", "space_group": "Imma", "property": "band gap", "method": {"name": "HSE06, without phonons or spin–orbit coupling, but for the values that name the coupling", "program": "dft", "known_error": "In our three tests on gaps that end in an empty f level, HSE06 without spin–orbit coupling lay 0 to 1.1 eV above the measured optical gap."}, "notes": ["The change that spin–orbit coupling makes to the gap is from HSE06 made self-consistent with it.", "The remaining notes are on the crystal's structure and ground state.", "Few compounds of Pa have been made, so a missing competing phase is likelier than usual."], "structure": {"cell": {"a": 8.576, "b": 9.131, "c": 8.717}, "sites": [["Ag", "4a", 0, 0, 0], ["Sr", "4e", 0, 0.25, 0.6685], ["Pa", "4c", 0.25, 0.25, 0.25], ["S", "8h", 0, 0.071, 0.2969], ["S", "8i", 0.195, 0.25, 0.9615]], "relaxed_in": "r²SCAN+rVV10", "starting_structure": "a calculated one from the Alexandria database"}, "values": {"band_gap_eV": 1.87, "gap_type": "direct", "valence_top_at": "Γ", "conduction_bottom_at": "Γ", "least_direct_gap_eV": 1.87, "band_gap_with_spin_orbit_eV": 1.65, "least_direct_gap_with_spin_orbit_eV": 1.65}, "ground_state": {"method": "r²SCAN+rVV10", "program": "dft", "energy_above_hull_meV_per_atom": 27, "band_gap_eV": 0.99, "band_gap_with_spin_orbit_eV": 0.74, "magnetic_order": "none"}, "run_times": {"this_property": ["HSE06 single point with band energies (14 atoms, 45 k-points, bands at 8 k-points): 11 min on 16 vCPUs (Intel Xeon).", "HSE06 single point (14 atoms, 16 k-points): 28 s on 16 vCPUs (Intel Xeon).", "HSE06+SOC single point (14 atoms, 16 k-points): 4.6 min on 16 vCPUs (Intel Xeon).", "Together these used 4.4 vCPU-hours."]}}